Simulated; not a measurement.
{"formula": "Au3SnBi3", "space_group": "R-3", "property": "Bader charges", "method": {"name": "r²SCAN+rVV10, with Bader's analysis of the density", "program": "our DFT code", "known_error": "In our tests on over 100 crystals, our DFT code's and VASP's mean charges of an element differed by 0.01 e in the median, and by about 0.3 e at most, in perchlorates, where our DFT code's match a calculation with all the electrons."}, "notes": ["A Bader charge is not an oxidation state: in a salt it's usually smaller, and in an alloy it also counts how the atoms share the space.", "Our own script averages the atoms' charges, and gives any maximum of the density on a bond between two like atoms of a non-metal or metalloid to those atoms.", "Electrons between the atoms, as in an electride, count as an atom's unless the density has a maximum there.", "The values leave out spin–orbit coupling."], "values": {"mean_charges_e": {"Au": -0.69, "Sn": 0.67, "Bi": 0.47}, "mean_basin_volumes_Å3": {"Au": 25.1, "Sn": 22.4, "Bi": 28.3}}, "structure": {"cell": {"a": 8.669, "c": 16.829}, "sites": [["Au", "18f", 0.0171, 0.4305, 0.073], ["Sn", "6c", 0, 0, 0.3125], ["Bi", "18f", 0.0432, 0.7784, 0.0973]], "relaxed_in": "r²SCAN+rVV10", "starting_structure": "a calculated one from the Alexandria database"}, "ground_state": {"method": "r²SCAN+rVV10", "program": "our DFT code", "energy_above_hull_meV_per_atom": 94, "magnetic_order": "none"}, "run_times": {"this_property": ["Our DFT code, r²SCAN+rVV10 single point with Bader charges (14 atoms, 324 k-points): 24 s on 16 vCPUs (Intel Xeon)."]}}